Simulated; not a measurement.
{"material": "Cr(110) on SrF₂(110) (fluorite structure)", "family": "metal films on oxides and halides", "design": {"metal": "Cr(110)", "substrate": "SrF2(110)"}, "interface": "Cr(110) on SrF₂(110) (fluorite structure)", "metal_structure": "bcc", "model": "A clean film on a clean face, at 0 K. It is strained to a common cell with at least six of its atoms to a layer, and never to a smaller one or a multiple of that, even where the two lattices match, so it usually meets the face at many different sites. The work of adhesion is the work to part them, or twice the metal's surface energy if that is less. The contact angle follows from it by the Young–Dupré equation.", "method": "r²SCAN+rVV10 with PAW at 450 eV, in our DFT code. The learned potential PET-MAD searched for the face's reconstruction and the film's placing, and DFT relaxed the lowest that it found, with the ceramic's lower half held and the film's outer layers rigid. There is no dipole correction. Each material's crystal and surface energy, and an insulator's band edges, were calculated once beforehand, and aren't among this design's timed runs.", "check_against_measurements": {"summary": "The work of adhesion was compared with published wetting, mostly read at second hand (Harding 1970, Ogino 1973, Li 1992, Gladkikh 2015, and others). Nearly all is of liquid drops, whose works were divided by 0.78, the median ratio of the liquids' measured tensions to the calculated surface energies. On 46 pairs, changes were 0.73 J/m² off, against 0.84 for predicting none, but changes of substrate alone were no better than predicting none, and Fe, Co and Ni on silica came out about 1 J/m² too low. So the least change is supported only for a change of metal. A single contact angle, fitted to all pairs, does better, at 0.60. Pairs that reacted in the laboratory were left out, though some are allowed here, such as Ti on MgO. The angle was not scored, and the height and the barrier are unchecked. Three pairs that were found later, on Y₂O₃ and BaTiO₃, were missed by 0.4 to 0.6 J/m², and leave those figures nearly as they are. Only 16 of the listed crystals were compared, so the rest are unchecked, as are films of Sb, Bi and compounds.", "properties": {"work of adhesion": {"bar": "missed, with an error in a change of 0.73 J/m² where at most 0.45 was allowed, and 73% of signs right where 80% were needed", "least_change_taken_as_resolved": "0.8 J/m²"}}, "failed": {"a work of adhesion's change between two substrates": "an error in a change of 0.68 J/m², against a bar of 0.45 and 0.60 for predicting no change"}}, "warnings": ["This method makes chromium far too magnetic, with 2.4 to 2.8 μB inside test films and a lattice constant of 2.945 Å in our DFT code, and 2.7 μB and 2.950 Å for the crystal in VASP, against a measured 0.62 μB and 2.884 Å (as quoted by Harris-Lee et al. 2021, arXiv:2103.02532). Held nonmagnetic, in cells of other strains, its surface energy was a quarter higher, and its work to part about 0.1 J/m² higher on three oxides and 1.0 higher on one nitride. So its values needn't be real chromium's.", "The pair was screened for reactions by a potential with no spin, which can miss this metal's."], "work_of_adhesion_J_per_m2": 0.65, "work_to_part_J_per_m2": 0.65, "work_to_part_before_sides_relax_J_per_m2": 1.05, "work_to_part_by_PET_MAD_J_per_m2": 0.64, "contact_angle_degrees": 142, "metal_surface_energy_J_per_m2": 3.13, "ceramic_surface_energy_mean_of_both_faces_J_per_m2": 0.75, "first_layer_above_highest_ceramic_atom_angstrom": 2.35, "first_layer_to_nearest_ceramic_atom": {"Cr–F": {"least_angstrom": 2.13, "mean_angstrom": 2.97}, "Cr–Sr": {"least_angstrom": 3.03, "mean_angstrom": 3.46}}, "in_the_top_angstrom_of_a_cell_of_the_bare_face": "2 F and 1 Sr", "area_angstrom2": 70.5, "film_principal_strains": [-0.0215, -0.0215], "angle_as_laid_between_film_shortest_in_plane_bond_and_face_shortest_repeat_degrees": 35.3, "k_mesh": [4, 3, 1], "electron_barrier_with_HSE06_edges_eV": 2.84, "ceramic_HSE06_gap_on_its_mesh_eV": 9.11, "barrier_range_over_the_middle_atoms_eV": 0.4, "barrier_definition": "The bulk's HSE06 conduction edge, lined up on the electrostatic potential at the slab's middle atoms, less the slab's r²SCAN+rVV10 Fermi level. The range is the span of those atoms' line-ups. That span is between single sites of a thin, relaxed slab, and isn't the mean's error. In 173 test designs the innermost atoms alone moved the mean by at most about 0.25 eV.", "bulk_HSE06_and_r2SCAN_edges_seconds_on_16_CPUs": 8, "structure_relaxed_by_PET_MAD": {"cell_angstrom": [[4.075, 5.763, 0.0], [-8.151, 5.763, 0.0], [0.0, 0.0, 27.887]], "elements": ["F", "F", "F", "Sr", "Sr", "Sr", "F", "F", "F", "F", "F", "F", "Sr", "Sr", "Sr", "F", "F", "F", "F", "F", "F", "Sr", "Sr", "Sr", "F", "F", "F", "F", "F", "F", "Sr", "Sr", "Sr", "F", "F", "F", "F", "F", "F", "Sr", "Sr", "Sr", "F", "F", "F", "Cr", "Cr", "Cr", "Cr", "Cr", "Cr", "Cr", "Cr", "Cr", "Cr", "Cr", "Cr", "Cr", "Cr", "Cr", "Cr", "Cr", "Cr", "Cr", "Cr", "Cr", "Cr", "Cr", "Cr", "Cr", "Cr", "Cr", "Cr", "Cr", "Cr", "Cr", "Cr", "Cr", "Cr", "Cr", "Cr", "Cr", "Cr", "Cr", "Cr", "Cr", "Cr", "Cr", "Cr", "Cr", "Cr", "Cr", "Cr"], "positions_angstrom": [[-6.113, 4.409, 5.5], [2.038, 4.409, 5.5], [-2.037, 4.409, 5.5], [-4.076, 5.767, 5.627], [-0.001, 0.003, 5.627], [-0.001, 5.767, 5.627], [-2.037, 7.124, 5.502], [-6.112, 7.124, 5.502], [2.038, 7.124, 5.502], [-4.076, 7.207, 7.546], [-0.001, 1.444, 7.546], [-0.001, 7.207, 7.546], [-2.04, 8.648, 7.472], [2.035, 2.885, 7.472], [-2.04, 2.885, 7.472], [-4.076, 10.085, 7.543], [-0.001, 4.322, 7.543], [-4.076, 4.322, 7.543], [-6.113, 4.322, 9.581], [2.038, 4.322, 9.581], [-2.038, 4.322, 9.581], [-4.075, 5.763, 9.581], [0.0, 0.0, 9.581], [0.0, 5.763, 9.581], [-2.038, 7.204, 9.581], [-6.113, 7.204, 9.581], [-2.038, 1.441, 9.581], [-4.065, 7.243, 11.716], [0.075, 1.463, 11.597], [-0.092, 7.186, 11.654], [-2.023, 8.687, 11.599], [2.042, 2.879, 11.62], [-2.053, 2.833, 11.598], [-4.142, 10.062, 11.596], [-0.005, 4.273, 11.711], [-3.988, 4.334, 11.654], [-6.115, 4.454, 13.447], [2.191, 4.235, 14.066], [-2.163, 4.422, 14.129], [-4.147, 5.791, 13.634], [4.081, 5.762, 13.543], [0.074, 5.711, 13.632], [-1.897, 7.079, 14.134], [-6.23, 7.262, 14.062], [2.038, 7.038, 13.415], [-0.33, 3.098, 16.49], [-4.403, 5.999, 16.587], [-3.03, 2.176, 16.48], [-5.822, 9.948, 16.155], [-7.092, 5.029, 16.51], [-1.758, 7.073, 16.188], [0.374, 5.469, 16.586], [-3.702, 8.379, 16.492], [-2.3, 4.424, 16.19], [-1.022, 0.689, 16.513], [-6.385, 7.32, 16.166], [-5.093, 3.547, 16.475], [-1.022, 5.046, 18.317], [-5.092, 7.951, 18.3], [-3.713, 4.049, 18.346], [1.727, 5.956, 18.35], [-7.788, 6.943, 18.336], [-2.352, 8.834, 18.339], [1.053, 3.528, 18.303], [-3.016, 6.433, 18.316], [-1.686, 2.647, 18.338], [-4.402, 10.3, 18.334], [-5.765, 5.524, 18.349], [-0.323, 7.431, 18.341], [-0.325, 3.096, 20.304], [-4.4, 5.978, 20.304], [-3.042, 2.136, 20.304], [-5.759, 9.82, 20.304], [-7.117, 5.017, 20.304], [-1.683, 6.938, 20.304], [0.354, 5.498, 20.304], [-3.721, 8.379, 20.304], [-2.362, 4.537, 20.304], [-1.004, 0.695, 20.304], [-6.438, 7.419, 20.304], [-5.079, 3.576, 20.304], [-1.004, 5.017, 22.387], [-5.079, 7.899, 22.387], [-3.721, 4.057, 22.387], [1.713, 5.978, 22.387], [-7.796, 6.938, 22.387], [-2.362, 8.86, 22.387], [1.034, 3.576, 22.387], [-3.042, 6.458, 22.387], [-1.683, 2.616, 22.387], [-4.4, 10.3, 22.387], [-5.758, 5.498, 22.387], [-0.325, 7.419, 22.387]]}, "structure_relaxed_by_DFT": {"cell_angstrom": [[4.075, 5.763, 0.0], [-8.151, 5.763, 0.0], [0.0, 0.0, 27.887]], "elements": ["F", "F", "F", "Sr", "Sr", "Sr", "F", "F", "F", "F", "F", "F", "Sr", "Sr", "Sr", "F", "F", "F", "F", "F", "F", "Sr", "Sr", "Sr", "F", "F", "F", "F", "F", "F", "Sr", "Sr", "Sr", "F", "F", "F", "F", "F", "F", "Sr", "Sr", "Sr", "F", "F", "F", "Cr", "Cr", "Cr", "Cr", "Cr", "Cr", "Cr", "Cr", "Cr", "Cr", "Cr", "Cr", "Cr", "Cr", "Cr", "Cr", "Cr", "Cr", "Cr", "Cr", "Cr", "Cr", "Cr", "Cr", "Cr", "Cr", "Cr", "Cr", "Cr", "Cr", "Cr", "Cr", "Cr", "Cr", "Cr", "Cr", "Cr", "Cr", "Cr", "Cr", "Cr", "Cr", "Cr", "Cr", "Cr", "Cr", "Cr", "Cr"], "positions_angstrom": [[-6.113, 4.409, 5.5], [2.038, 4.409, 5.5], [-2.037, 4.409, 5.5], [-4.076, 5.767, 5.627], [-0.001, 0.003, 5.627], [-0.001, 5.767, 5.627], [-2.037, 7.124, 5.502], [-6.112, 7.124, 5.502], [2.038, 7.124, 5.502], [-4.076, 7.207, 7.546], [-0.001, 1.444, 7.546], [-0.001, 7.207, 7.546], [-2.04, 8.648, 7.472], [2.035, 2.885, 7.472], [-2.04, 2.885, 7.472], [-4.076, 10.085, 7.543], [-0.001, 4.322, 7.543], [-4.076, 4.322, 7.543], [-6.113, 4.322, 9.581], [2.038, 4.322, 9.581], [-2.038, 4.322, 9.581], [-4.075, 5.763, 9.581], [0.0, 0.0, 9.581], [0.0, 5.763, 9.581], [-2.038, 7.204, 9.581], [-6.113, 7.204, 9.581], [-2.038, 1.441, 9.581], [-4.07, 7.236, 11.638], [0.07, 1.474, 11.551], [-0.083, 7.198, 11.591], [-2.028, 8.658, 11.614], [2.041, 2.879, 11.655], [-2.047, 2.863, 11.614], [-4.139, 10.049, 11.549], [-0.002, 4.282, 11.634], [-3.997, 4.322, 11.588], [-6.108, 4.515, 13.323], [2.158, 4.235, 13.91], [-2.142, 4.383, 13.971], [-4.131, 5.794, 13.546], [4.079, 5.76, 13.474], [0.06, 5.717, 13.545], [-1.927, 7.121, 13.983], [-6.217, 7.27, 13.909], [2.034, 6.985, 13.299], [-0.303, 3.1, 16.421], [-4.394, 5.979, 16.559], [-3.047, 2.12, 16.41], [-5.798, 9.878, 16.024], [-7.134, 5.027, 16.48], [-1.698, 6.966, 16.109], [0.341, 5.511, 16.558], [-3.751, 8.391, 16.423], [-2.356, 4.524, 16.102], [-0.992, 0.701, 16.484], [-6.404, 7.38, 16.028], [-5.076, 3.606, 16.411], [-1.028, 5.036, 18.484], [-5.1, 7.934, 18.469], [-3.714, 4.052, 18.502], [1.721, 5.971, 18.52], [-7.788, 6.953, 18.497], [-2.359, 8.846, 18.493], [1.05, 3.556, 18.468], [-3.022, 6.453, 18.484], [-1.691, 2.644, 18.494], [-4.412, 10.3, 18.498], [-5.771, 5.517, 18.52], [-0.336, 7.437, 18.503], [-0.327, 3.103, 20.605], [-4.402, 5.985, 20.605], [-3.044, 2.142, 20.605], [-5.76, 9.827, 20.605], [-7.119, 5.024, 20.605], [-1.685, 6.945, 20.605], [0.353, 5.504, 20.605], [-3.723, 8.386, 20.605], [-2.364, 4.544, 20.605], [-1.006, 0.702, 20.605], [-6.44, 7.425, 20.605], [-5.081, 3.583, 20.605], [-1.006, 5.024, 22.687], [-5.081, 7.906, 22.687], [-3.723, 4.064, 22.687], [1.711, 5.985, 22.687], [-7.798, 6.945, 22.687], [-2.364, 8.866, 22.687], [1.032, 3.583, 22.687], [-3.044, 6.465, 22.687], [-1.685, 2.623, 22.687], [-4.402, 10.307, 22.687], [-5.76, 5.504, 22.687], [-0.327, 7.425, 22.687]]}, "notes_on_the_results": {"warnings": ["The ceramic's highest atom, from which the height is taken, is one F that stands 0.32 Å higher than the top of the bare face. It needn't have risen alone."]}, "run_times": ["search of a film's placings with PET-MAD (93 atoms): 67 s on 16 vCPUs (AMD EPYC).", "r²SCAN+rVV10 relaxation of a slab in our DFT code, 6 runs (45 to 93 atoms): 25 to 621 s each on 16 vCPUs (AMD EPYC, Intel Xeon).", "r²SCAN+rVV10 levels of a slab in our DFT code (93 atoms): 139 s on 16 vCPUs (AMD EPYC)."]}